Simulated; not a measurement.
{"property": "core-level binding energies and their shifts (XPS)", "surface": "Ru(0001), with a full layer of H in fcc hollows", "species": "CF (carbon monofluoride), adsorbed whole. Its C is bonded to 3 Ru of the surface, in a hollow with no atom of the next layer beneath it. Within the slab 3 Ru–H bonds opened and 1 Ru–H bond formed.", "structure_from": "r²SCAN+rVV10 in our DFT code relaxed it, after a search with a learned potential. It's the lowest structure found in which the adsorbate stays whole, but the search also met a lower product of a reaction. In that functional it lies at -4.19 eV from the clean slab and the free adsorbate.", "series": ["Core levels after adsorption of CFx on Ru(0001), with a full layer of H in fcc hollows, changing the number of F", "Core levels after adsorption of CF on Ru(0001), changing how the surface is ended"], "slab": "The slab was cut from the bulk crystal, with 4 atomic layers. The lowest 2 are held at the bulk's places. Here its cell has 64 Ru, 16 H, C and F in all, on 1.01 nm², which makes 0.99 of the added species per nm².", "definition": "A binding energy is the energy that takes one electron out of that atom's core shell, with the other electrons relaxed and the nuclei held, as in the main line of an X-ray photoelectron spectrum (XPS). It counts from the Fermi level. For a shift from a gas, the clean face's work function is added. A shift is this line less the other, so that a positive one is a higher binding energy. Its initial-state part is the change in the depth of the shell's Kohn–Sham level without a hole, and its final-state part is the rest, which is negative where the hole is better screened. Satellites, multiplets and vibrations are left out.", "method": "Plane-wave PAW DFT in VASP 6.6.1, in r²SCAN, RPBE and PBEsol, all on that one structure, with a cutoff of 450 eV, real-space projectors, Gaussian smearing of 0.15 eV, a shifted 3×3 mesh, and the Coulomb kernel cut off across the vacuum. The PAW files are Ru, H, C and F. Each energy is the difference of two self-consistent total energies, with and without the hole (ΔSCF). The hole is spherical and has no spin, and the rest of the core is frozen. The runs have no spin. The electron goes to the Fermi level. Our own classical correction, for a charge and its mirror image with the calculated dipole, takes out the repulsion of the hole's periodic images. Charges are Bader's, from critic2, and count the hole's own. They're only a rough guide to a shift, since a hole makes its atom's basin swell, and the border between two atoms of one element moves easily. So a species' gain of Bader electrons overstates what the hole draws from the slab, most of all where its atom is bonded to the surface. A bond here is a distance within about 0.4 Å of the sum of two covalent radii.", "scale": "The calculation gives only differences, so each functional is made to match one measured line of each element, which no shift depends on: C 1s at 290.84 eV in CH4 gas (as given by Wang and Chong, 2025); F 1s at 694.31 eV in HF gas (as given by Beach, 1985); Ru 3d5/2 at 280 eV from the Fermi level in ruthenium (as given by the X-Ray Data Booklet).", "known_errors": "Our lab check was on faces of metals, clean and with atoms or small molecules. r²SCAN missed 19 measured shifts of the substrate's own top atoms by 0.07 eV on average, or 20% of their mean size (RPBE by 0.06 eV and PBEsol by 0.06 eV), and by 0.1 at most, and had the right sign in 15 of the 15 of 0.2 eV or more. It missed 34 binding energies by 0.20 eV on average, or 0.05% (RPBE by 0.26 eV and PBEsol by 0.27 eV), and by 0.7 at most. In a change of those from one species or surface to another it missed by 0.29 eV, or 23% of the changes' mean size. That met our own marks. It had no case like this one, with such a species on this sort of substrate, so these values' errors may be larger. On the molecules by which we chose the PAW files, r²SCAN's shifts differed on average from those of all-electron PySCF, whose whole core relaxes, by 0.05 eV for C (1%; 10 molecules; 0.03 eV in the final-state part alone), 0.03 eV for F (3%; 8 molecules; 0.01 eV in the final-state part alone) and 0.34 eV for Ru (5%; 3 molecules; 0.07 eV in the final-state part alone). In tests on Al, Cu or Ru, a line moved by 0.02 eV on average and 0.07 at most with the holes twice as far apart, at the same coverage (6 holes, in PBEsol); by 0.01 eV on average and 0.02 at most with a finer k-mesh (6 holes, in PBEsol); by 0.04 eV on average and 0.14 at most with a cutoff of 600 eV and exact projectors (6 holes, in r²SCAN). At the top of a tall species the holes' distance moved one by 0.11 eV. No thicker slab of a metal was tested. No shift of a surface species from a free molecule was checked against measurements, and such a one also has the error of the face's vacuum level. The lines are for this coverage, and include the field of the species in the other cells. In three PBEsol tests outside metals, a quarter of the coverage moved a line by 0.14 to 0.37 eV, or 14 to 27% of the species' change to the vacuum level. A line also depends on its structure: bonds 0.02 Å shorter moved one molecule's Hf 4f by 0.22 eV.", "substrate": {"about": "Its own lines are of a hole in a supercell of 96 atoms of the bulk crystal, at the slab's calculated lattice. The scales' crystals have lattices of their own, so even a pure metal's line can differ a little from the one that sets its scale.", "binding_energy_eV": {"Ru 3d5/2": {"r²SCAN": 279.99, "RPBE": 280.0, "PBEsol": 279.99}}, "clean_face's_work_function_eV": {"r²SCAN": 5.0, "RPBE": 4.84, "PBEsol": 5.03}, "work_function_with_the_species_in_r²SCAN_eV": 5.09}, "lines": [{"line": "C 1s", "atom": "C1", "which_is": "C in CF, bonded to F, and to 3 Ru of the surface", "atoms_like_it_with_itself": 1, "bond_lengths_ang": {"F": [1.32], "surface Ru": [2.0, 2.01, 2.01]}, "height_over_the_clean_face's_outermost_heavy_atom_ang": 1.4, "binding_energy_eV": {"r²SCAN": 284.97, "RPBE": 285.02, "PBEsol": 285.23}, "shifts": [{"from": "free CH4's C bonded to 4 H", "eV": {"r²SCAN": -0.86, "RPBE": -0.98, "PBEsol": -0.58}, "initial-state_part_in_r²SCAN_eV": 4.29, "final-state_part_in_r²SCAN_eV": -5.15}], "in_r²SCAN": {"bader_charge_without_and_with_the_hole_e": [0.28, -0.25], "species'_gain_of_bader_electrons_with_the_hole": 1.24, "correction_for_the_hole's_images_already_included_eV": 0.0}}, {"line": "F 1s", "atom": "F2", "which_is": "F in CF, bonded to C", "atoms_like_it_with_itself": 1, "bond_lengths_ang": {"C": [1.32]}, "height_over_the_clean_face's_outermost_heavy_atom_ang": 2.7, "binding_energy_eV": {"r²SCAN": 685.92, "RPBE": 685.97, "PBEsol": 686.02}, "shifts": [{"from": "free HF's F bonded to H", "eV": {"r²SCAN": -3.38, "RPBE": -3.51, "PBEsol": -3.26}, "initial-state_part_in_r²SCAN_eV": 1.62, "final-state_part_in_r²SCAN_eV": -5.0}], "in_r²SCAN": {"bader_charge_without_and_with_the_hole_e": [-0.65, 0.01], "species'_gain_of_bader_electrons_with_the_hole": 0.77, "correction_for_the_hole's_images_already_included_eV": -0.04}}, {"line": "Ru 3d5/2", "atom": "Ru3", "which_is": "surface Ru bonded to 2 H and 9 Ru, and to C of the species", "atoms_like_it_with_itself": 3, "bond_lengths_ang": {"H": [1.83, 1.85], "Ru": "2.63 to 2.75", "species C": [2.0]}, "height_over_the_clean_face's_outermost_heavy_atom_ang": 0.1, "binding_energy_eV": {"r²SCAN": 279.79, "RPBE": 279.81, "PBEsol": 279.78}, "shifts": [{"from": "the substrate's own line", "eV": {"r²SCAN": -0.2, "RPBE": -0.18, "PBEsol": -0.21}, "initial-state_part_in_r²SCAN_eV": -0.22, "final-state_part_in_r²SCAN_eV": 0.02}], "in_r²SCAN": {"bader_charge_without_and_with_the_hole_e": [0.23, -0.11], "range_of_the_like_atoms'_initial-state_shifts_from_this_one_eV": [0.0, 0.06], "correction_for_the_hole's_images_already_included_eV": 0.0}}, {"line": "Ru 3d5/2", "atom": "Ru4", "which_is": "surface Ru bonded to 4 H and 9 Ru", "atoms_like_it_with_itself": 1, "bond_lengths_ang": {"H": [1.59, 1.79, 1.82, 1.82], "Ru": "2.71 to 2.75"}, "height_over_the_clean_face's_outermost_heavy_atom_ang": 0.1, "binding_energy_eV": {"r²SCAN": 279.93, "RPBE": 279.94, "PBEsol": 279.87}, "shifts": [{"from": "the substrate's own line", "eV": {"r²SCAN": -0.07, "RPBE": -0.06, "PBEsol": -0.12}, "initial-state_part_in_r²SCAN_eV": -0.16, "final-state_part_in_r²SCAN_eV": 0.09}], "in_r²SCAN": {"bader_charge_without_and_with_the_hole_e": [0.19, -0.16], "correction_for_the_hole's_images_already_included_eV": 0.0}}], "agreement_of_the_functionals": {"shifts_whose_sign_they_agree_on": 3, "shifts_whose_sign_they_disagree_on": 0, "other_shifts_within_0.1_eV_of_zero_in_one_or_more": 1, "their_mean_span": "0.18 eV, or 16% of the shifts' mean size"}, "clean_face's_top_atoms'_binding_energies_in_r²SCAN_eV": ["Ru bonded to 3 H and 9 Ru, 0.0 Å deep: 279.77", "Ru bonded to 12 Ru, 2.1 Å deep: 280.10"], "structure": {"about": "In Å, with z along the outward normal. The atoms with lines are numbered, and the rest of the species and the slab's nearest atoms follow.", "cell_ang": [[10.788, 0.0, 0.0], [-5.394, 9.343, 0.0], [0.0, 0.0, 20.0]], "atoms": ["C1 0.00 0.00 0.00", "F2 0.00 0.01 1.32", "Ru3 -1.33 0.73 -1.31", "Ru4 0.00 3.13 -1.23", "H 0.00 3.13 0.36", "H 0.00 4.68 -0.35", "H -1.37 2.31 -0.35", "H 1.36 2.31 -0.34", "H -2.69 0.02 -0.32", "Ru 0.00 -1.54 -1.30", "Ru 1.33 0.73 -1.31", "Ru -1.35 -0.78 -3.48", "Ru 0.00 1.55 -3.48", "Ru -2.72 -1.58 -1.37", "Ru -1.36 5.47 -1.38", "Ru 1.36 5.47 -1.38", "Ru -4.04 0.78 -1.38", "H -1.32 -2.35 -0.32", "Ru -2.70 1.56 -3.51", "Ru 1.35 3.88 -3.47", "Ru 2.72 3.11 -1.38", "H 1.32 -2.36 -0.32", "H 2.70 0.02 -0.32", "Ru -1.35 3.88 -3.47", "Ru -2.72 3.10 -1.38", "H -2.70 4.67 -0.35", "H 2.70 4.66 -0.34", "H -4.05 2.34 -0.34"]}, "run_times": ["the ground state of a slab in VASP, in PBEsol and then RPBE and then r²SCAN (82 atoms): 1,303 s on 16 vCPUs (Intel Xeon).", "a core hole of a slab in VASP, in PBEsol and then RPBE and then r²SCAN, 4 runs (82 atoms): 1,228 to 2,163 s each on 16 vCPUs (AMD EPYC, Intel Xeon)."]}